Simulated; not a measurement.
{"formula": "Ba8PdPtAg2", "space_group": "P2/m", "property": "electric field gradients and quadrupole couplings", "method": {"name": "r²SCAN", "program": "our DFT code", "known_error": "These runs use's own PAW data, which differ from the ground state's."}, "notes": ["The gradients are for atoms at rest. Vzz is the tensor's principal value of largest size. A coupling is the size of eQVzz/h, for the isotope's tabulated quadrupole moment Q (Stone, IAEA, INDC(NDS)-0833, 2021). A site's number counts its element's sites in the structure's order.", "Spin–orbit coupling is left out, which can move the gradients at and beside Pt. In our tests it moved some heavy elements' by next to nothing, and Bi's in Bi₂Se₃ by over half.", "At Ba1, Ba2, Ba3, Pd and Ag, a coarser mesh of k-points may change the gradient by up to a quarter, or by 0.04 × 10²¹ V/m² where it is small.", "We haven't compared a gradient at Pt with measurement, so the known error doesn't cover it."], "caution": "Some of these results are doubtful; see the notes after them.", "structure": {"cell": {"a": 7.695, "b": 9.561, "c": 7.833, "beta": 90.43}, "sites": [["Ba", "2m", 0.2692, 0, 0.3077], ["Ba", "2n", 0.2668, 0.5, 0.3046], ["Ba", "4o", 0.2096, 0.2534, 0.826], ["Pd", "1a", 0, 0, 0], ["Pt", "1b", 0, 0.5, 0], ["Ag", "2l", 0.5, 0.2509, 0.5]], "relaxed_in": "r²SCAN", "starting_structure": "a calculated one from the Alexandria database"}, "values": {"sites": {"Ba1": {"Vzz_1e21_V_per_m2": 4.4, "asymmetry": 0.98, "isotope": "137Ba", "quadrupole_coupling_size_MHz": 25.1, "highest_NQR_line_MHz": 14.4}, "Ba2": {"Vzz_1e21_V_per_m2": -4.7, "asymmetry": 0.87, "isotope": "137Ba", "quadrupole_coupling_size_MHz": 26.8, "highest_NQR_line_MHz": 15.0}, "Ba3": {"Vzz_1e21_V_per_m2": 6.1, "asymmetry": 0.21, "isotope": "137Ba", "quadrupole_coupling_size_MHz": 34.8, "highest_NQR_line_MHz": 17.5}, "Pd": {"Vzz_1e21_V_per_m2": -3.08, "asymmetry": 0.11, "isotope": "105Pd", "quadrupole_coupling_size_MHz": 49.1, "highest_NQR_line_MHz": 14.7}, "Pt": {"Vzz_1e21_V_per_m2": -5.74, "asymmetry": 0.59, "Vzz_axis": "at 84° to its shortest bond (to Ba)"}, "Ag": {"Vzz_1e21_V_per_m2": 2.82, "asymmetry": 0.77}}}, "ground_state": {"method": "r²SCAN", "program": "our DFT code", "energy_above_hull_meV_per_atom": 30, "magnetic_order": "none"}, "notes_on_the_results": {"notes": ["At Pt, a coarser mesh of k-points changes the gradient by 5%.", "By Löwdin's projections in our DFT code, Pt's d orbitals hold 9.19 electrons, and dxy + dx²−y² − (dxz + dyz)/2 − dz² is −0.02, with z along the axis of Vzz. These counts move charge from anions to cations, so they compare only between sites with like neighbours, and to about 0.03 electron. A positive imbalance makes Vzz more positive, but uneven p orbitals, which aren't counted, often outweigh it.", "The gradient at Pd and Pt is what is left of large parts that cancel. In our repeats of gradients over 0.3 × 10²¹ V/m² that passed our other checks, our DFT code's and VASP's sizes differed by over a quarter at 3 of 36 sites of Pd.", "Where the asymmetry is near 1, Vzz's sign and axis say little."]}, "run_times": {"this_property": ["Our DFT code, r²SCAN single point with electric field gradients (12 atoms, 336 k-points): 2.0 min on 4 vCPUs (Intel Xeon).", "Our DFT code, r²SCAN single point with electric field gradients on a coarser k-mesh as a check (12 atoms, 160 k-points): 60 s on 4 vCPUs (Intel Xeon).", "Our DFT code, r²SCAN single point (12 atoms, 150 k-points): 30 s on 16 vCPUs (AMD EPYC).", "Together these used 20 vCPU-minutes."]}}